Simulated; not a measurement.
{"formula": "TaMo2Cr", "space_group": "P4mm", "property": "plasma frequency and Fermi velocity", "method": {"name": "r²SCAN", "program": "The DFT code and BoltzTraP2 26.3.1", "known_error": "In our tests on 28 metals, its plasma frequencies missed the measured ones by 13% in the median and were mostly too high, most of all in the magnets Fe and FeSn, at 1.7 and 2.6 times the measured."}, "notes": ["BoltzTraP2 interpolated the bands from 2673 irreducible k-points. The sums over the Fermi surface are at 300 K, without spin–orbit coupling. The plasma frequency is Drude's, unscreened. All electrons are taken to have one mean free path λ, which isn't calculated. Correlations that make electrons heavier are left out.", "These are the figures of the magnetic order that is given, and can change much with that order.", "The remaining notes are on the crystal's structure and ground state.", "r²SCAN puts the magnetic metals Cr, Fe and Co too low in energy beside many of their compounds, so one that has been made can seem unstable, most of all where that element is among its competing phases.", "r²SCAN can give a metal moments that are too large, or that the real one lacks, and can choose the wrong order."], "values": {"plasma_frequency_eV": 5.7, "rms_fermi_velocity_1e5_m_per_s": 6.58, "resistivity_times_mean_free_path_1e-16_ohm_m2": 10.7, "lowest_plasma_frequency_eV": 5.19, "highest_plasma_frequency_eV": 5.94, "resistivity_times_mean_free_path_along_best_axis_1e-16_ohm_m2": 9.92, "resistivity_times_mean_free_path_along_worst_axis_1e-16_ohm_m2": 12.6}, "structure": {"cell": {"a": 3.118, "c": 6.253}, "sites": [["Ta", "1a", 0, 0, 0], ["Mo", "1a", 0, 0, 0.4849], ["Mo", "1b", 0.5, 0.5, 0.7336], ["Cr", "1b", 0.5, 0.5, 0.2479]], "relaxed_in": "r²SCAN", "starting_structure": "a calculated one from the Alexandria database"}, "ground_state": {"method": "r²SCAN", "program": "dft", "energy_above_hull_meV_per_atom": 147, "magnetic_order": "antiferromagnetic"}, "notes_on_the_results": {"notes": ["The plasma frequency is 5.94 eV in the ab plane and 5.19 along c, with a root mean square of 5.70. On their own k-mesh, these sums have 0.44 states per eV and atom at the Fermi level.", "The resistivity times λ is 9.92 × 10⁻¹⁶ Ω m² in the ab plane and 12.6 along c, with a harmonic mean of 10.7."]}, "run_times": {"this_property": ["r²SCAN single point with band energies, 13 runs (8 atoms, 726 k-points, spin-polarised): from 24 s (bands at 77 k-points) to 55 s (bands at 669 k-points) on 16 vCPUs (Intel Xeon), summing to 8.3 min.", "BoltzTraP2, band interpolation and Boltzmann transport, 5 runs (8 atoms): from 8 s (16 bands, 77 irreducible k-points) to 64 s (18 bands, 2,673 irreducible k-points) on 4 vCPUs (AMD EPYC), summing to 1.8 min.", "Together these used 2.3 vCPU-hours."]}}